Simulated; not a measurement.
{"what": "The least recoil energy that knocks HfBr₂ off a surface, as in sputtering and in the ion step of plasma atomic layer etching", "surface": "amorphous HfO₂ with 6.7 OH per nm², then modified (OH replaced by Br: 8 in the cell, or 6.7 per nm²)", "kick": "It's given to the group HfBr₂, led by its Hf, along the outward normal. All its atoms get the same velocity, whereas a real collision usually hits one. Of a recoil of the Hf alone, only 53% would be the motion of the group as a whole, so its threshold could be quite different.", "series": "Other records change the material, its ending, the modifier, its coverage, the kicked atoms or the angle.", "method": "Born–Oppenheimer molecular dynamics in plane-wave PAW DFT, with r²SCAN in VASP, a cutoff of 400 eV and no dipole correction. It has Γ alone, Gaussian smearing of 0.08 eV, whose free energy it follows, and the PAW files Br, H, Hf_pv and O.", "search": "The kicked atoms are given one common velocity, and the rest start still, at 0 K. Velocity Verlet moves them on VASP's forces, with no thermostat and a time step that keeps each move under about 0.1 Å. As bonds stretch, the electrons are solved again from spin-polarised starts, and a lower state is taken. A trial near the threshold then goes back to about where that state became the lower. The energy that it still gains is added to the outward motion of the kicked atoms and their ligands. A trial ends once the leading atom has turned back, or has come clear, with whatever it carries, by 2.5 Å more than the covalent radii's sum and at least 4 Å, or by 0.8 Å less once it's over the whole slab and pulled by under 0.2 eV/Å. One that does neither in 1.6 ps or 700 steps, or that nears the slab's next image, counts as not leaving. One that is clear counts as leaving if it has energy to spare. That is its kinetic energy along the normal, less the binding that remains and the numerical drift of the total energy, of which a hot molecule, or one with atoms that weren't kicked, is charged only its rise's share. The binding comes from the slab and the fragment calculated apart, each neutral and as it stands. Kicks are tried until one that takes it off and one that doesn't lie within 6%. That assumes that a stronger kick never does less, which can fail where the atom runs into others or can take them with it. Where that seemed likely, a weaker kick was tried too.", "limits": "This is one site and one direction, and counts only the first flight. What leaves is taken to be neutral, and the electrons stay in their lowest state that was found. Their total spin is free to change, which a real flight may be too quick for, and would then cost more. There are no vibrations, which would spread the threshold, and no spin–orbit coupling, which would lower it for a heavy open-shell atom. It isn't the ion energy at which sputtering begins, since an ion passes on only part of its energy, and that has to be turned outwards.", "check_against_measurements": "Three thresholds in r²SCAN were checked against electron-beam damage. A threshold's largest part is the energy to free an atom, which was checked by 24 elements' cohesive energies, without zero-point or spin–orbit terms. In r²SCAN those are a mean of 0.36 eV (6%) off, and the differences between elements 0.51 eV (25%), of which 94% have the right sign. The three thresholds meet the marks that were set beforehand, and those differences miss theirs, of 20%. Neither check has a surface of this sort, so it's unchecked.", "slab": "Hf₂₈Br₈H₆O₅₅, over 119 Å². The slab was cut from a glass that the learned potential PET-MAD-S 1.6 quenched from the melt, and that r²SCAN+rVV10 relaxed to zero stress. Its lower part is held, and carries three split water molecules. That potential placed the water, and annealed the slab, and r²SCAN+rVV10 then chose among several forms. Of the surface before its modification: This is one patch of 1.2 nm² of one glass, whose sites differ from each other and from other patches'. The modified layer is the lowest, in r²SCAN+rVV10 in our DFT code, of those that learned potentials proposed after 9,714 trial structures. A plasma leaves a layer that is less ordered, and often thicker. Its lattice is r²SCAN+rVV10's, from our DFT code. Its free atoms were relaxed in r²SCAN in VASP, to a largest force of 0.03 eV/Å.", "threshold_in_r²SCAN": {"eV": 11.2, "between_eV": [10.72, 11.31], "found": "where the spare energy vanishes, by interpolation", "the_Hf_leaves_just_above_it_as": "HfBr₃O"}, "doubts": ["Some of these results are doubtful; see the notes after them."], "the_kicked_atoms": {"about": "In r²SCAN, before the kick. Bonds are judged by distance, up to 1.25 times the covalent radii's sum, but none is counted between a compound's cations, and only one for an H on a non-metal. Bader's charges scatter by about 0.1 e between like atoms.", "kicked_mass_Da": 338.3, "depth_of_the_Hf_under_the_highest_atom_Å": 2.07, "bonds_to_the_rest_Å": {"Hf–O": [1.94, 2.18], "Hf–Br": [2.65]}, "bonds_within_the_group_Å": {"Hf–Br": [2.47, 2.5]}, "Bader_charges_e": {"the_kicked_Hf": 2.33, "the_whole_group": 1.19, "mean_of_the_atoms_that_hold_it": {"Br": -0.59, "O": -1.31}}, "the_slab's_gap_on_these_k_points_eV": 3.97}, "frozen_removal_energy": {"about": "The energy to take the kicked atoms far away with every atom frozen, theirs and the slab's, as single points on the r²SCAN structure. The slab and the free atoms are each neutral, and each the lowest that a few starting spins led to. The other methods start from r²SCAN's electronic states, and only rVV10 has long-range dispersion. Nothing relaxes, so it's more than a desorption energy.", "eV": {"r²SCAN": 11.63, "r²SCAN+rVV10": 12.07, "PBEsol": 11.66, "RPBE": 10.11, "HSE06": 11.54}, "the_methods": "agree that it costs energy", "spread_eV": 1.96, "spread_%_of_r²SCAN's": 16.9, "moments_in_r²SCAN_μB": {"free HfBr₂": 0, "the slab that is left": 1.99}}, "trials_in_r²SCAN": [{"kick_eV": 9.112, "outcome": "HfBr₃O comes clear, but would fall back", "after_fs": 418, "steps_calculated": 141, "highest_rise_of_the_group's_centre_Å": 4.89, "binding_that_remains_eV": 1.56, "spare_eV": -0.79, "drift_of_the_total_energy_%_of_the_kick": 4.9}, {"kick_eV": 10.72, "outcome": "HfBr₃O comes clear, but would fall back", "after_fs": 380, "steps_calculated": 132, "highest_rise_of_the_group's_centre_Å": 5.39, "binding_that_remains_eV": 1.79, "spare_eV": -0.16, "gained_by_changes_of_spin_state_eV": 0.01, "drift_of_the_total_energy_%_of_the_kick": 4.4}, {"kick_eV": 11.31, "outcome": "HfBr₃O leaves", "after_fs": 373, "steps_calculated": 132, "highest_rise_of_the_group's_centre_Å": 5.58, "binding_that_remains_eV": 1.87, "spare_eV": 0.04, "drift_of_the_total_energy_%_of_the_kick": 4.6}, {"kick_eV": 11.42, "outcome": "HfBr₃O leaves", "after_fs": 371, "steps_calculated": 132, "highest_rise_of_the_group's_centre_Å": 5.61, "binding_that_remains_eV": 1.92, "spare_eV": 0.05, "drift_of_the_total_energy_%_of_the_kick": 4.3}, {"kick_eV": 16.58, "outcome": "HfBr₂O leaves", "after_fs": 259, "steps_calculated": 105, "highest_rise_of_the_group's_centre_Å": 5.87, "kinetic_energy_along_the_normal_eV": 6.77, "binding_that_remains_eV": 0.21, "spare_eV": 6.29, "drift_of_the_total_energy_%_of_the_kick": 2.6}], "the_slowest_flight_that_left": {"about": "In r²SCAN, after the kick of 11.31 eV. The rise, the kinetic energy and the pull are along the normal, for the centre of mass of the kicked atoms with any ligands that hung on them, less any that have broken away. Their moment is that within the PAW spheres, which hold only part of it.", "columns": ["fs", "rise_Å", "kinetic_energy_eV", "the_cell's_potential_energy_eV", "pull_back_eV_per_Å", "moment_μB"], "rows": [[23.04, 0.57, 9.58, 1.34, 4.56, 0.0], [43.92, 1.03, 7.65, 2.18, 2.54, 0.0], [67.82, 1.52, 7.19, 3.46, 3.62, 0.0], [94.31, 2.01, 5.19, 4.4, -0.1, 0.0], [124.06, 2.52, 4.3, 5.19, 4.5, 0.0], [158.27, 3.04, 3.8, 5.85, 2.51, 0.0], [191.23, 3.52, 3.8, 6.37, 1.09, 0.0], [227.13, 4.04, 3.56, 6.53, 2.97, 0.0], [262.97, 4.52, 2.84, 7.0, 4.18, 0.0], [307.73, 5.02, 1.69, 7.33, 3.22, 0.0], [363.93, 5.51, 1.05, 7.38, 0.65, 0.0]], "hardest_pull_eV_per_Å": 5.24, "at_a_rise_of_Å": 1.76, "as_HfBr₃O_comes_clear": {"angle_from_the_normal_deg": 14, "kinetic_energy_of_its_sideways_motion_eV": 0.13, "kinetic_energy_of_its_rotation_and_vibration_eV": 1.17, "kinetic_energy_of_the_slab_eV": 0.72, "largest_move_of_an_atom_of_the_slab_Å": 0.76}}, "tests_of_the_method": {"The frozen removal energy in r²SCAN on a shifted 2×2 mesh": {"eV": 11.63, "difference_eV": 0.0, "difference_%": 0.0}}, "structure": {"about": "In Å, with atoms counted from 0.", "cell": [[11.045, 0.0, 0.0], [-0.301, 10.819, 0.0], [0.0, 0.0, 27.9]], "symbols": ["O", "O", "O", "Hf", "Hf", "O", "O", "O", "Hf", "O", "Hf", "Hf", "O", "O", "O", "O", "O", "Hf", "O", "Hf", "Hf", "O", "O", "O", "O", "O", "O", "Hf", "O", "O", "Hf", "O", "Hf", "Hf", "O", "Hf", "O", "O", "O", "Hf", "O", "H", "H", "O", "H", "H", "O", "H", "H", "O", "Hf", "O", "O", "O", "O", "O", "Hf", "Hf", "O", "O", "Hf", "O", "O", "Hf", "O", "O", "O", "O", "Hf", "O", "Hf", "O", "Hf", "O", "O", "O", "O", "Hf", "Hf", "Hf", "Hf", "O", "O", "O", "Hf", "O", "O", "Hf", "O", "Br", "Br", "Br", "Br", "Br", "Br", "Br", "Br"], "positions": [[4.261, 1.958, 4.916], [9.528, 8.735, 4.066], [10.165, 4.413, 4.75], [1.026, 4.792, 4.981], [-0.088, 9.996, 4.558], [4.146, 7.474, 2.655], [6.901, 8.256, 4.61], [1.971, 3.436, 3.627], [3.057, 7.979, 4.209], [5.046, 4.194, 6.951], [2.333, 1.742, 4.914], [5.618, 2.347, 6.356], [9.872, 0.572, 5.287], [7.57, 2.533, 5.751], [1.544, 9.102, 3.87], [0.983, 5.385, 6.872], [2.018, 6.307, 4.3], [8.725, 8.243, 5.782], [9.403, 6.454, 6.39], [8.717, 4.309, 6.109], [5.617, 9.168, 6.042], [10.53, 9.066, 6.431], [4.279, 2.08, 8.061], [5.564, 0.263, 6.567], [1.72, 0.124, 5.932], [3.958, 7.954, 6.117], [6.887, 7.56, 6.973], [8.797, 1.012, 6.78], [7.66, 9.826, 6.836], [9.74, 2.813, 7.216], [-0.152, 6.857, 7.828], [7.726, 4.499, 7.956], [0.732, 10.249, 7.7], [0.517, 3.438, 7.92], [1.548, 3.061, 6.13], [6.206, 5.764, 7.69], [1.466, 8.172, 7.661], [6.846, 1.814, 8.203], [5.192, 9.052, 8.168], [3.387, 7.977, 8.179], [6.962, 5.309, 5.578], [6.879, 6.044, 4.958], [6.892, 8.544, 3.691], [1.034, 0.885, 3.479], [0.503, 1.544, 3.021], [2.618, 3.776, 3.006], [4.565, 9.685, 4.312], [4.377, 10.627, 4.22], [3.936, 6.808, 2.0], [4.167, 6.146, 8.344], [4.039, 3.935, 8.79], [9.374, 8.112, 8.782], [9.931, 0.186, 8.248], [10.362, 5.111, 8.719], [5.785, 4.319, 9.573], [2.788, 10.221, 8.51], [5.212, 0.324, 8.603], [7.341, 8.675, 8.766], [0.974, 1.464, 8.311], [3.781, 2.857, 10.735], [7.412, 3.217, 9.602], [-0.029, 3.126, 10.043], [0.418, 7.023, 10.015], [1.784, 9.684, 13.827], [6.758, 6.856, 9.437], [0.395, 9.885, 9.703], [4.43, 0.222, 10.482], [6.671, 10.437, 9.588], [10.707, 1.068, 9.939], [8.294, 4.766, 10.749], [10.348, 5.092, 10.723], [8.783, 1.777, 10.257], [2.247, 10.175, 10.61], [2.093, 4.003, 9.185], [6.445, 1.94, 11.152], [7.908, 8.626, 10.881], [2.939, 8.216, 10.205], [10.064, 8.599, 10.685], [7.541, 6.593, 11.313], [7.86, 0.272, 11.192], [4.656, 1.516, 11.927], [1.507, 1.17, 10.992], [9.513, 10.519, 11.271], [1.234, 5.124, 11.525], [1.817, 3.178, 11.129], [9.531, 6.81, 11.589], [1.034, 8.828, 11.973], [1.938, 7.003, 11.448], [2.93, 10.628, 12.583], [3.073, 2.826, 13.662], [-0.625, 3.322, 12.912], [4.322, 5.958, 11.744], [7.031, 6.637, 13.77], [-0.365, 10.716, 14.465], [3.132, 10.047, 15.896], [6.484, -0.082, 13.432], [2.006, 7.071, 14.192]], "held_atoms": [0, 1, 2, 3, 4, 5, 6, 7, 8, 9, 10, 11, 12, 13, 14, 15, 16, 17, 18, 19, 20, 21, 22, 23, 24, 25, 26, 27, 28, 29, 30, 31, 32, 33, 34, 35, 36, 37, 38, 39, 40, 41, 42, 43, 44, 45, 46, 47, 48], "kicked_atoms": [63, 93, 94], "direction_of_the_kick": [0, 0, 1], "moves_of_over_0.2_Å_by_the_end_of_the_trial_at_11.31_eV": {"Hf 56": [0.21, 0.05, 0.01], "Hf 63": [0.69, -0.21, 5.62], "Hf 80": [0.11, 0.21, -0.1], "O 86": [0.02, -0.05, -0.23], "O 88": [-0.06, 0.61, 7.38], "Br 89": [-0.05, -0.55, 0.05], "Br 90": [0.15, -0.16, -0.06], "Br 91": [-0.19, 0.34, 0.65], "Br 92": [0.14, -0.18, 0.03], "Br 93": [0.49, -1.3, 5.97], "Br 94": [0.96, -1.49, 5.1], "Br 95": [-0.07, 0.23, -0.03], "Br 96": [0.19, 1.91, 2.25]}}, "notes_on_the_results": {"doubts": ["At 11.31 eV, HfBr₃O came clear with no moment, though it has an odd number of electrons when neutral. So it's probably an ion there, and the binding that remains, 1.87 eV (17% of the kick), includes the cost of making it neutral. As an ion, it may leave after a weaker kick.", "At 10.72 eV much binding remained where the trajectory stopped, 1.79 eV (17% of the kick). That usually means that the fragment still shares charge with the slab, which r²SCAN exaggerates. Any further loss to the slab is neglected."]}, "run_times": ["r²SCAN relaxation in VASP (97 atoms): 1,118 s on 16 vCPUs (AMD EPYC).", "single point in VASP (r²SCAN), 9 runs (92 to 97 atoms): 188 to 1,724 s each on 16 vCPUs (AMD EPYC, Intel Xeon).", "single points of a free atom or molecule in VASP, in several spin states (r²SCAN), 6 runs (3 to 5 atoms): 156 to 603 s each on 16 vCPUs (AMD EPYC, Intel Xeon).", "a leg of a r²SCAN trajectory in VASP, 18 runs (97 atoms): 603 to 5,172 s each on 16 vCPUs (AMD EPYC, Intel Xeon).", "single points in VASP (r²SCAN, r²SCAN+rVV10, PBEsol, RPBE), 2 runs (94 to 97 atoms): 410 to 835 s each on 16 vCPUs (AMD EPYC, Intel Xeon).", "single points of a free atom or molecule in VASP, in several spin states (r²SCAN, r²SCAN+rVV10, PBEsol, RPBE) (3 atoms): 841 s on 16 vCPUs (AMD EPYC).", "r²SCAN single point in VASP, with Bader's charges by critic2 (97 atoms): 179 s on 16 vCPUs (Intel Xeon).", "single points in VASP (r²SCAN, HSE06), 2 runs (94 to 97 atoms): 1,026 to 2,985 s each on 16 vCPUs (AMD EPYC).", "single points of a free atom or molecule in VASP, in several spin states (r²SCAN, HSE06) (3 atoms): 384 s on 16 vCPUs (AMD EPYC)."]}